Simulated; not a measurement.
{"property": "adsorption energy", "adsorbate": "SiH3(NiPr2)", "adsorbate_name": "(diisopropylamino)silane", "adsorbate_formula": "C6H17NSi", "surface": "bare wurtzite ZnO(10-10)", "series": ["Adsorption of the monoaminosilanes on bare wurtzite ZnO(10-10), changing the amino group", "Adsorption of SiH3(NiPr2) on the bare nonpolar faces of hexagonal semiconductors, changing the compound", "Adsorption of SiH3(NiPr2) on bare oxides, changing the oxide", "Adsorption of SiH3(NiPr2) on wurtzite ZnO(10-10), changing how the surface is ended"], "definition": "The energy of the slab with one adsorbate, less those of the relaxed clean slab and the free adsorbate, so that a negative one means binding. It has no zero-point, thermal or spin–orbit term.", "method": "Plane-wave PAW DFT, with a dipole correction and Gaussian smearing of 0.01 eV, extrapolated to none. r²SCAN+rVV10 relaxed the slabs at a cutoff of 570 eV with the Γ point. rev-vdW-DF2, RPBE-D3, HSE06-D3 and ωB97M-V are self-consistent single points on those structures, at 510 eV (570 for ωB97M-V). D3 is the dftd3 library's, with zero damping for RPBE and Becke–Johnson damping for HSE06. The free adsorbate is in a box, at Γ, relaxed from a conformer that the learned potential OrbMol chose. The DFT code's cutoffs are the middle of a smooth edge, and its single points have its search for lower electronic states. The slab's runs have no spin, and that with the adsorbate was tested for a magnetic state.", "slab": "The slab was cut from the bulk crystal, with 4 bilayers, of which the lowest 2 are held. Its back is bare and relaxed. Its cell has 64 Zn and 64 O, and one adsorbate on one side, which is 0.75 per nm².", "search": "The learned potential PET-MAD with D3 and another learned potential proposed poses from 240 starts and 48 further moves. DFT took a few steps in 13 trials, and went on to relax 5. The search was for the whole molecule, and didn't look for its reactions, whose products may lie much lower. Starts were put in contact, so a barrier may lie between the gas and a structure here.", "known_errors": "Against 25 measured energies of small molecules on bare MgO, TiO₂ and ZnO, r²SCAN+rVV10 passed our check. It missed them by 0.12 eV on average (20% of their mean), always binding too strongly, and changes between like cases by 0.08 eV (23%). The other methods' errors in the energies were 9% in rev-vdW-DF2, 17% in RPBE-D3, 24% in HSE06-D3 and 19% in ωB97M-V. None of those adsorbates had Si, so this case counts as unchecked. In 76 adsorptions of molecules on silicon and, less often, its oxide and nitride, mostly weak ones, the mean differences from our values corrected to CCSD(T) were 8% (0.05 eV) for r²SCAN+rVV10, 10% for rev-vdW-DF2, 12% for ωB97M-V, 15% for RPBE-D3 and 17% for HSE06-D3. In 70 random cases, two searches that were at least as thorough as this one differed by over 0.05 eV in five (by up to 1.2 eV, or about 50%), and in a sixth only one of them found a minimum with the molecule whole. So a lower structure is missed in a few per cent or more. In 25 cases, 1.3 to 2 times the area moved the energy by 0.02 eV on average (1%), and 0.19 at most. In 27 cases on nine crystalline faces, a slab half as thick again moved it by 0.01 eV on average (1%) and 0.08 at most, but on rutile TiO₂(110) the thickness moved it by up to 0.3 eV (12%).", "adsorption_energy_eV": {"r²SCAN+rVV10": -1.49, "rev-vdW-DF2": -1.18, "RPBE-D3": -1.47, "HSE06-D3": -1.45, "ωB97M-V": -1.48}, "agreement": "The 5 functionals agree on the sign. They span 0.31 eV, or 21% of r²SCAN+rVV10's value.", "lower_product_from_another_start": {"about": "So in r²SCAN+rVV10 the whole adsorbate is at best metastable. The barrier to this wasn't calculated and may be high, and other products may lie lower.", "binding": "It is split into C6H16NSi (bonded to the surface's O and Zn) and H (bonded to the surface's Zn). Within the adsorbate 1 Si–H bond opened. Within the slab 1 Zn–O bond opened.", "energy_from_the_same_zero_eV": {"r²SCAN+rVV10": -2.58, "rev-vdW-DF2": -2.22, "RPBE-D3": -2.57, "HSE06-D3": -2.56, "ωB97M-V": -2.7}}, "log10_of_the_desorption_rate_per_s": {"about": "Only an estimate, which takes the binding energy for the barrier. Its prefactor of 1e16 per second is assumed, and could be off by two or three powers of ten. Each 0.1 eV of error in the energy is about another, and r²SCAN+rVV10 mostly binds too strongly, so the true rate is probably higher, and may lie outside the range. A reaction may come first.", "150 °C": {"r²SCAN+rVV10": -2, "range_over_the_functionals": [-2, 2]}, "300 °C": {"r²SCAN+rVV10": 3, "range_over_the_functionals": [3, 6]}}, "in_r²SCAN+rVV10": {"geometry": {"about": "A bond here is a distance within 0.4 Å of the sum of two covalent radii, or 0.3 Å with H.", "binding": "Its N is bonded to 1 Zn of the surface.", "bonds_to_the_surface": {"adsorbate N (which had bonds to 2 C and 1 Si) to surface Zn (which had bonds to 3 O)": {"ang": [2.2], "bond_index_ICOBI": [0.2]}}, "height_of_its_lowest_N_over_the_outermost_O_ang": 2.23, "its_most_changed_bonds_free_and_adsorbed_ang": {"Si–N": [[1.715, 1.779]], "C–N": [[1.469, 1.523], [1.471, 1.514]], "Si–H": [[1.484, 1.502], [1.485, 1.467], [1.495, 1.485]]}, "angles_free_and_adsorbed_deg": {"at its bonded N": [[117.0, 118.6, 122.6], [111.5, 114.5, 116.3]]}, "largest_move_in_the_slab_but_for_H_ang": {"Zn": 0.43}, "shortest_distance_to_its_periodic_images_ang": 5.01}, "parts_of_the_energy_eV": {"straining_the_slab": 0.35, "straining_the_adsorbate": 0.4, "between_its_periodic_images_without_the_slab": -0.01, "joining_the_two_in_those_shapes": -2.23}, "rVV10's_term_within_the_whole_eV": -0.61, "bader_charges_e": {"net_on_the_adsorbate's_atoms": 0.14, "at_its_closest_bonds_before_and_after": {"adsorbate N (which had bonds to 2 C and 1 Si)": [-1.54, -1.47], "surface Zn (which had bonds to 3 O)": [1.25, 1.26]}}, "dipole_of_the_free_adsorbate_debye": 1.41, "shift_of_the_vacuum_level_on_adsorption_eV": -1.0, "other_relaxed_structures": [{"binding": "Its N is bonded to 1 Zn of the surface.", "closest_bonds": ["adsorbate N (which had bonds to 2 C and 1 Si) to surface Zn (which had bonds to 3 O), 2.21 Å"], "energy_from_the_same_zero_eV": -1.36}, {"binding": "Its Si is bonded to 1 O of the surface; its N is bonded to 1 Zn of the surface.", "closest_bonds": ["adsorbate Si (which had bonds to 3 H and 1 N) to surface O (which had bonds to 3 Zn), 1.83 Å", "adsorbate N (which had bonds to 2 C and 1 Si) to surface Zn (which had bonds to 3 O), 2.11 Å"], "energy_from_the_same_zero_eV": -1.28}, {"binding": "Its H is near enough to the surface's Zn for a long or partial bond.", "closest_bonds": ["adsorbate H (which had bonds to 1 Si) to surface Zn (which had bonds to 3 O), 1.84 Å"], "energy_from_the_same_zero_eV": -1.15}], "structure": {"about": "In Å, from the slab's nearest atom, with z along the outward normal.", "cell_ang": [[12.903, 0.0, 0.0], [0.0, 10.392, 0.0], [0.0, 0.0, 30.0]], "adsorbate": ["Si -1.49 -1.35 2.67", "H -1.03 -1.35 4.08", "H -0.43 -0.64 1.89", "H -1.66 -2.72 2.16", "C -5.57 -0.75 2.53", "C -4.22 -1.46 2.62", "C -4.19 -2.36 3.86", "N -3.04 -0.51 2.46", "C -3.14 0.81 3.20", "C -3.49 0.69 4.68", "C -1.85 1.60 3.05", "H -5.96 -0.44 3.50", "H -5.51 0.17 1.92", "H -6.29 -1.44 2.09", "H -4.12 -2.14 1.77", "H -4.30 -1.82 4.79", "H -3.27 -2.95 3.91", "H -5.01 -3.07 3.78", "H -3.93 1.38 2.69", "H -2.76 0.06 5.21", "H -4.49 0.28 4.85", "H -3.46 1.68 5.12", "H -1.50 1.67 2.03", "H -2.02 2.62 3.41", "H -1.05 1.18 3.67"], "nearest_atoms_of_the_slab": ["Zn 0.00 0.00 0.00", "O -3.21 -3.38 0.21", "Zn -3.18 -0.02 0.32", "Zn -6.41 0.03 -0.12", "O 0.01 1.85 0.23", "O -3.21 1.87 0.23", "Zn -4.81 -2.71 -0.62", "O -6.43 1.85 0.24", "O -6.41 -3.31 0.26", "O 0.01 -3.33 0.23", "Zn -1.61 2.42 -0.62", "Zn -1.60 -2.72 -0.62", "O -1.63 -0.75 -0.68", "O -4.75 -0.74 -0.67", "O 1.62 -0.76 -0.70", "O -8.04 -0.77 -0.72", "Zn -8.04 -2.73 -0.57", "Zn -4.82 2.43 -0.60", "Zn -3.21 -5.19 -0.15", "Zn 0.01 -5.14 -0.13", "Zn 1.64 -2.73 -0.58", "O -1.58 4.40 -0.74"]}}, "orbital_levels_from_the_vacuum_eV": {"about": "A thin slab's edges differ from a thick crystal's, and may be those of either face. An empty level within 1.2 eV of the vacuum is left out.", "r²SCAN+rVV10": {"clean_slab_over_the_whole_zone": {"highest_filled": -5.9, "lowest_empty": -4.64}, "free_adsorbate": {"highest_filled": -5.15}, "with_the_adsorbate_on_the_mesh": {"highest_filled": -4.91, "lowest_empty": -3.62, "shares_of_those_on_the_adsorbate": [0.0, 0.02]}}, "HSE06": {"clean_slab_over_the_whole_zone": {"highest_filled": -6.7, "lowest_empty": -4.16}, "free_adsorbate": {"highest_filled": -5.83}, "with_the_adsorbate_on_the_mesh": {"highest_filled": -5.77, "lowest_empty": -3.18, "shares_of_those_on_the_adsorbate": [0.0, 0.02]}}}, "runs_below": "They are those on the slab with its adsorbate, and any that ran out of memory. The references' had like inputs, and are left out with their warnings. The first steps were stopped after six on purpose, which the DFT code can call a failure.", "run_times": ["relaxations with a learned potential, and not DFT (153 atoms): 51 s on one shared H100.", "search for poses with the learned potential PET-MAD-S 1.6.0 and D3 (153 atoms): 1,626 s on 16 vCPUs (AMD EPYC).", "r²SCAN+rVV10 first steps from several poses in the DFT code, 4 runs (153 atoms): 456 to 840 s each on 8 vCPUs (Intel Xeon).", "r²SCAN+rVV10 relaxation, 4 runs (153 atoms): 49 to 325 s each on 8 vCPUs (AMD EPYC).", "r²SCAN+rVV10 single point, 5 runs (153 atoms): 199 to 393 s each on 8 vCPUs (AMD EPYC).", "rev-vdW-DF2 and RPBE single points, 2 runs (153 atoms): 70 to 129 s each on 8 vCPUs (AMD EPYC, Intel Xeon).", "HSE06 single point, 2 runs (153 atoms): 403 to 553 s each on 8 vCPUs (AMD EPYC).", "run in the DFT code that needed more memory, 2 runs: 479 to 712 s each on 8 vCPUs (AMD EPYC).", "ωB97M-V single point, 2 runs (153 atoms): 753 to 756 s each on 16 vCPUs (AMD EPYC)."]}